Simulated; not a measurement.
{"formula": "YbCo2Si2", "space_group": "I4/mmm", "property": "electric field gradients and quadrupole couplings", "method": {"name": "r²SCAN", "program": "dft", "known_error": "In our tests on 74 crystals, none a known magnet or with a U, 83 quadrupole couplings lay typically 10% from the measured ones, but small ones can be far off, and in four salts with nearly degenerate d orbitals Fe's Mössbauer splittings were mostly 1.6 to 3 times too large."}, "notes": ["The gradients are for atoms at rest. Vzz is the tensor's principal value of largest size. A coupling is the size of eQVzz/h, for the isotope's tabulated quadrupole moment Q (Stone, IAEA, INDC(NDS)-0833, 2021).", "Spin–orbit coupling is left out, which can move the gradients at and beside Yb. In our tests it moved some heavy elements' by next to nothing, and Bi's in Bi₂Se₃ by over half.", "The gradients are those of the magnetic state, whose order, uneven filling of the orbitals or slight distortion can give a site a gradient or an asymmetry that the structure's symmetry forbids. Where it makes a site's atoms differ, the largest is given. An NQR line leaves out the hyperfine field of that order, which would split it.", "The remaining notes are on the crystal's structure and ground state.", "r²SCAN binds trivalent Yb too weakly, by about 0.6 eV for each Yb atom beyond its usual error, and divalent YbCl₂ by 0.4, in our tests against measurement. It also puts Yb's filled 4f levels too high, which narrows the gap of a compound of divalent Yb or closes it."], "caution": "Some of these results are doubtful; see the notes after them.", "structure": {"cell": {"a": 3.832, "c": 9.708}, "sites": [["Yb", "2a", 0, 0, 0], ["Co", "4d", 0, 0.5, 0.25], ["Si", "4e", 0, 0, 0.3707]], "relaxed_in": "r²SCAN", "starting_structure": "a calculated one from the Materials Project"}, "values": {"sites": {"Yb": {"Vzz_1e21_V_per_m2": null}, "Co": {"Vzz_1e21_V_per_m2": -3.04, "asymmetry": 0.0, "Vzz_axis": "along c", "isotope": "59Co", "quadrupole_coupling_size_MHz": 30.8, "highest_NQR_line_MHz": 6.61}, "Si": {"Vzz_1e21_V_per_m2": 2.05, "asymmetry": 0.0}}}, "ground_state": {"method": "r²SCAN", "program": "dft", "energy_above_hull_meV_per_atom": 0, "magnetic_order": "ferromagnetic", "kind_of_order_is_decided_in_this_method": false}, "notes_on_the_results": {"notes": ["In 10²¹ V/m², Vzz comes out as −8.37 (asymmetry 0.00) at Yb. That isn't given as a value, since the f shell may be partly filled, and this calculation can't be relied on for which of its orbitals are filled.", "By Löwdin's projections, Co's d orbitals hold 8.00 electrons, and dxy + dx²−y² − (dxz + dyz)/2 − dz² is −0.14, with z along the axis of Vzz. These counts move charge from anions to cations, so they compare only between sites with like neighbours, and to about 0.03 electron. A positive imbalance makes Vzz more positive, but uneven p orbitals, which aren't counted, often outweigh it.", "At Si, a coarser mesh of k-points may change the gradient by up to a quarter, or by 0.04 × 10²¹ V/m² where it is small.", "The remaining notes are on the crystal's structure and ground state.", "The magnetic order is undecided, since the lowest states are too close to rank with confidence. DFT often gives a metal weak moments that the real one lacks, so this one's may not be real.", "Spin–orbit coupling takes the ground state's density of states at the Fermi level from 0.81 to 1.06 per eV per atom. So large a change may come from a sharp peak, and is then unreliable.", "Spin–orbit coupling takes the ground state's largest spin moment from 0.36 to 0.23 μB."]}, "run_times": {"this_property": ["r²SCAN single point with electric field gradients, 2 runs (5 atoms, spin-polarised): 38 s (3,087 k-points) and 66 s (5,400 k-points) on 16 vCPUs (AMD EPYC).", "r²SCAN single point (5 atoms, 1,600 k-points, spin-polarised): 1.7 min on 4 vCPUs (AMD EPYC).", "Together these used 35 vCPU-minutes."]}}